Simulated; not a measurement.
{"formula": "Mg2IrAl", "space_group": "P6_3/mmc", "property": "relaxed structure and formation energy", "method": {"name": "r²SCAN", "program": "dft", "known_error": "On alloys and other crystals with few anions or none in our tests, it missed measured formation enthalpies by 0.05 eV per atom and volumes by 1.5% on average. Its competing phases and elements may have used any of our builds. Put on one zero, their energies agreed within 0.13 meV per atom in nine of ten, but about one magnetic run in fifty ended in another state."}, "notes": ["A learned potential took the relaxation's first steps, and DFT finished it. No distortion of lower symmetry was looked for, except any that an order of spins or orbitals brings, so the crystal may be unstable against one.", "The values with spin–orbit coupling rest on a further run, with no atom moved. All the others leave it out.", "The hull is built from a list of measured and predicted phases of these elements, in the same method. Most of those were relaxed by a learned potential and then loosely by DFT, which in a few left the potential's cell as it was.", "In our tests the cohesive energies of 22 transition metals missed by 0.4 eV per atom on average, and a compound carries its elements' errors in proportion.", "The states at the Fermi level are averaged over about 0.1 eV.", "The formation energy is relative to hcp Mg, fcc Ir and fcc Al.", "Our list of phases has no other structure of this formula, so none was compared."], "values": {"formation_energy_eV_per_atom": -0.563, "energy_above_hull_meV_per_atom": 0, "cohesive_energy_eV_per_atom": 4.1, "band_gap_eV": 0.0, "states_at_fermi_level_per_eV_per_atom": 0.58, "unenhanced_sommerfeld_coefficient_mJ_per_K2_per_mol_of_atoms": 1.37, "density_g_per_cm3": 6.39, "volume_Å3_per_atom": 17.39, "magnetic_order": "none", "formation_energy_with_spin_orbit_eV_per_atom": -0.557, "band_gap_with_spin_orbit_eV": 0.0, "states_at_fermi_level_with_spin_orbit_per_eV_per_atom": 0.5, "dimensions_of_bonding": 3, "is_polar": false, "nearest_neighbours_Å": {"Ir–Al": 2.5, "Mg–Ir": 2.83}, "neighbours": {"Mg": "4 Ir (1 at 2.83 and 3 at 2.89 Å), 4 Mg (3 at 2.85 and 1 at 2.91 Å) and 3 Al at 2.89 Å", "Ir": "3 Al at 2.50 Å and 8 Mg (2 at 2.83 and 6 at 2.89 Å)", "Al": "3 Ir at 2.50 Å and 6 Mg at 2.89 Å"}, "lowest_mixture_of_other_formulas": [{"formula": "Mg44Ir7", "space_group": "F-43m", "share_of_atoms": 0.49, "formation_energy_eV_per_atom": -0.228, "structure_is_from": "the Materials Project"}, {"formula": "Mg6Ir7Al16", "space_group": "Fm-3m", "share_of_atoms": 0.279, "formation_energy_eV_per_atom": -0.699, "structure_is_by_analogy": true}, {"formula": "MgIr6Al5", "space_group": "Immm", "share_of_atoms": 0.231, "formation_energy_eV_per_atom": -0.994, "structure_is_from": "Alexandria"}], "energy_above_that_mixture_meV_per_atom": -27}, "structure": {"cell": {"a": 4.328, "c": 8.575}, "sites": [["Mg", "4f", "1/3", "2/3", 0.5804], ["Ir", "2c", "1/3", "2/3", 0.25], ["Al", "2b", 0, 0, 0.25]], "relaxed_in": "r²SCAN", "before_relaxation": {"source": "a calculated one from the Alexandria database", "space_group": "P6_3/mmc", "cell": {"a": 4.371, "c": 8.561}, "sites": [["Mg", "4f", "1/3", "2/3", 0.5797], ["Ir", "2c", "1/3", "2/3", 0.25], ["Al", "2b", 0, 0, 0.25]]}}, "notes_on_the_results": {"notes": ["The relaxed crystal is itself among the listed phases, one from Alexandria.", "No lower state came from starting with parallel or opposed spins."]}, "run_times": {"relaxation_and_ground_state": ["The learned potential PET-MAD, first guess at the structure, which DFT may not use (8 atoms): 11 s on 4 vCPUs (Intel Xeon).", "r²SCAN single point, 7 runs: from 5 s (8 atoms, 256 k-points, light settings) to 17 s (16 atoms, 128 k-points, spin-polarised, light settings) on 4 vCPUs, summing to 78 s.", "r²SCAN single point, 2 runs (16 atoms, 128 k-points, spin-polarised, light settings): 8 to 10 s each on 16 vCPUs (AMD EPYC).", "r²SCAN relaxation (8 atoms, 405 k-points, 6 steps): 14 s on 4 vCPUs (AMD EPYC).", "r²SCAN relaxation (8 atoms, 864 k-points, 5 steps): 8 s on 16 vCPUs (AMD EPYC).", "r²SCAN single point with band energies (8 atoms, 405 k-points, bands at 147 k-points): 14 s on 4 vCPUs (AMD EPYC).", "r²SCAN single point with density of states (8 atoms, 196 k-points, 1,568-point k-mesh for the density of states): 11 s on 4 vCPUs (AMD EPYC).", "r²SCAN+SOC single point with density of states (8 atoms, 196 k-points, 1,568-point k-mesh for the density of states): 12 s on 16 vCPUs (AMD EPYC).", "Together these used 19 vCPU-minutes."]}}